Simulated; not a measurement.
{"formula": "V3C2", "space_group": "P2_1/m", "property": "electric field gradients and quadrupole couplings", "method": {"name": "r²SCAN", "program": "dft", "known_error": "In our tests on 74 crystals, 83 quadrupole couplings of various elements lay typically 10% from the measured ones, and within 25% four times in five, though small ones can be far off."}, "notes": ["The gradients are for atoms at rest. Vzz is the tensor's principal value of largest size. A coupling is the size of eQVzz/h, for the isotope's tabulated quadrupole moment Q (Stone, IAEA, INDC(NDS)-0833, 2021). A site's number counts its element's sites in the structure's order."], "caution": "Some of these results are doubtful; see the notes after them.", "values": {"sites": {"V1": {"Vzz_1e21_V_per_m2": -3.31, "asymmetry": 0.74, "Vzz_axis": "towards a neighbouring C", "isotope": "51V", "quadrupole_coupling_size_MHz": 4.16, "highest_NQR_line_MHz": 0.84}, "V2": {"Vzz_1e21_V_per_m2": -1.39, "asymmetry": 0.75, "Vzz_axis": "at 61° to its shortest bond (to C)", "isotope": "51V", "quadrupole_coupling_size_MHz": 1.75, "highest_NQR_line_MHz": 0.352}, "V3": {"Vzz_1e21_V_per_m2": -3.36, "asymmetry": 0.25, "Vzz_axis": "at 17° to its shortest bond (to C)", "isotope": "51V", "quadrupole_coupling_size_MHz": 4.23, "highest_NQR_line_MHz": 0.901}, "C1": {"Vzz_1e21_V_per_m2": 0.51, "asymmetry": 0.73}, "C2": {"Vzz_1e21_V_per_m2": 0.61, "asymmetry": 0.28}}}, "structure": {"cell": {"a": 4.991, "b": 2.92, "c": 7.155, "beta": 101.49}, "sites": [["V", "2e", 0.0267, 0.25, 0.3323], ["V", "2e", 0.2614, 0.25, 0.001], ["V", "2e", 0.4504, 0.25, 0.657], ["C", "2e", 0.639, 0.25, 0.1569], ["C", "2e", 0.7628, 0.25, 0.5196]], "relaxed_in": "r²SCAN", "starting_structure": "a calculated one from the Alexandria database"}, "ground_state": {"method": "r²SCAN", "program": "dft", "energy_above_hull_meV_per_atom": 89, "magnetic_order": "none"}, "notes_on_the_results": {"notes": ["By Löwdin's projections, V1's d orbitals hold 3.87 electrons, and dxy + dx²−y² − (dxz + dyz)/2 − dz² is −0.02, with z along the axis of Vzz; V2's d orbitals hold 3.86 electrons, and dxy + dx²−y² − (dxz + dyz)/2 − dz² is −0.08, with z along the axis of Vzz; V3's d orbitals hold 3.87 electrons, and dxy + dx²−y² − (dxz + dyz)/2 − dz² is −0.07, with z along the axis of Vzz. These counts move charge from anions to cations, so they compare only between sites with like neighbours, and to about 0.03 electron. A positive imbalance makes Vzz more positive, but uneven p orbitals, which aren't counted, often outweigh it.", "At C1 and C2, a coarser mesh of k-points may change the gradient by up to a quarter, or by 0.04 × 10²¹ V/m² where it is small.", "The remaining notes are on the crystal's structure and ground state.", "Another structure of this formula, one built by analogy with a form of Cr₃C₂, in space group Cmcm, lies 62 meV per atom below the crystal."]}, "run_times": {"this_property": ["r²SCAN single point with electric field gradients, 2 runs (10 atoms): 18 s (1,820 k-points) and 34 s (3,978 k-points) on 16 vCPUs (AMD EPYC).", "r²SCAN single point (10 atoms, 880 k-points): 13 s on 16 vCPUs (AMD EPYC).", "Together these used 17 vCPU-minutes."]}}